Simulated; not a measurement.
{"formula": "DyCrO3", "space_group": "Pnma", "property": "lattice thermal conductivity", "of": {"temperature_K": 300}, "method": {"name": "the phonons' Boltzmann equation with three-phonon, four-phonon and isotope scattering but none by spins, and wave-like tunnelling between branches, on forces from r²SCAN+U", "program": "Our DFT code, phono3py 4.13 and FourPhonon 1.3, with our own scripts for the force constants", "known_error": "In our test of r²SCAN near 300 K on 44 crystals that are bonded in three dimensions, it lay typically 13% above single crystals' measured values and 50% above polycrystals', and one in ten was off by a factor of 2. None of those was a metal or a magnet, or held hydrogen."}, "notes": ["The conductivity is a mean over directions, for the perfect lattice as it is at 0 K, whether or not that survives to this temperature.", "The force constants were fitted to the forces in 70 randomly displaced supercells, with Born charges found by perturbation theory in our DFT code with PBEsol+U, on the crystal as relaxed in that, with a U of 2.8 eV on Cr.", "The forces are those of the antiferromagnetic state that was calculated, at 0 K. Heat that the spins carry is left out, and so is their scattering of phonons. That scattering would lower the lattice's part, above all where the spins are disordered. In our test at 300 K, MnF₂, MnO and MnTe, and NiO and Fe₂O₃ with a U, came out at 0.7 to 1.4 times their measured conductivities, but Cr₂O₃ at 3.4 times.", "The strongest bonds set the cubic forces' share, which says little of a loosely held atom.", "The carriers' medians are weighted by the heat that each mode carries, and that of the free path needn't be the product of the other two. These medians follow whichever modes still carry the heat, so more scattering can raise them.", "Branches are counted from the lowest at each wavevector.", "The phonons' mesh has 315 wavevectors, and a listed mode's share of the heat is that of all its equivalent wavevectors together. The modes nearest Γ also stand for the longer waves that the mesh misses, so their shares, and those of the lowest frequencies, depend on the mesh.", "Tunnelling between branches is in the conductivity, and is left out of the shares of the heat and of the medians.", "The 4f levels of Dy, which scatter phonons and hold heat in a real crystal, are left out.", "The heat capacity and the diffusivity too are the vibrations' alone.", "Wavevectors q are in the reciprocal axes of the conventional cell.", "Our tests of these vibrations against measurement had no crystal with a partly filled 4f shell in the core.", "The remaining notes are on the crystal's structure and ground state.", "Dy is calculated as trivalent, with its 4f electrons held in the core, so their moment and levels are left out. Its PAW file is pslibrary's, regenerated with an added f projector that was set by agreement with VASP.", "In our tests on oxides, the gap in r²SCAN with a U missed measured ones by 0.5 eV on average, and was about as often too wide as too narrow.", "r²SCAN+U can choose the wrong magnetic order, or give one to a crystal that really has none."], "caution": "The crystal's structure or ground state is in some doubt; see the notes after the results.", "structure": {"cell": {"a": 5.53, "b": 7.538, "c": 5.234}, "sites": [["Dy", "4c", 0.068, 0.25, 0.4815], ["Cr", "4a", 0, 0, 0], ["O", "4c", 0.4645, 0.25, 0.6069], ["O", "8d", 0.1983, 0.5546, 0.6935]], "relaxed_in": "r²SCAN+U (U = 1 eV on Cr)", "starting_structure": "a measured one from the Crystallography Open Database"}, "values": {"conductivity_W_per_m_K": 9.5, "conductivity_by_axis_W_per_m_K": {"a": 9.9, "b": 9.1, "c": 9.3}, "isotopically_pure_conductivity_W_per_m_K": 9.5, "conductivity_in_100_nm_grains_W_per_m_K": 5.1, "conductivity_by_axis_within_one_100_nm_grain_W_per_m_K": {"a": 5.3, "b": 5.1, "c": 4.9}, "frequency_below_which_heat_is_carried_in_100_nm_grains_cm-1": {"50%": 79, "90%": 297}, "percent_of_heat_by_the_lowest_three_branches_in_100_nm_grains": 62, "lattice_thermal_diffusivity_mm2_per_s": 3.3, "isochoric_heat_capacity_MJ_per_m3_K": 2.89, "heat_carriers": {"median_free_path_nm": 94, "median_speed_km_per_s": 3.2, "median_lifetime_ps": 26, "percent_of_heat_capacity_that_carries_half_the_heat": 0.43}, "frequency_below_which_heat_is_carried_cm-1": {"50%": 65, "90%": 238}, "percent_of_heat_by_frequency_cm-1": {"0 to 50": 30, "50 to 100": 51, "100 to 150": 5, "150 to 200": 1, "200 to 250": 4, "250 to 300": 4, "300 to 350": 2, "over 350": 3}, "percent_of_heat_by_branch": {"1": 25, "2": 22, "3": 32, "4": 2, "5": 1, "6": 1, "7 to 60": 17}, "modes_that_carry_the_most_heat": [{"branch": 3, "at": "q = (0, 0, 1/9)", "equivalent_wavevectors": 2, "frequency_cm-1": 45, "speed_km_per_s": 6.1, "lifetime_ps": 89, "percent_of_heat": 6.4}, {"branch": 3, "at": "q = (1/7, 0, 0)", "equivalent_wavevectors": 2, "frequency_cm-1": 55, "speed_km_per_s": 5.9, "lifetime_ps": 62, "percent_of_heat": 5.6}, {"branch": 3, "at": "q = (0, 1/5, 1/9)", "equivalent_wavevectors": 4, "frequency_cm-1": 70, "speed_km_per_s": 5.4, "lifetime_ps": 33, "percent_of_heat": 4.0}, {"branch": 3, "at": "q = (0, 1/5, 0)", "equivalent_wavevectors": 2, "frequency_cm-1": 56, "speed_km_per_s": 5.8, "lifetime_ps": 43, "percent_of_heat": 3.9}, {"branch": 3, "at": "q = (1/7, 1/5, 0)", "equivalent_wavevectors": 4, "frequency_cm-1": 79, "speed_km_per_s": 5.4, "lifetime_ps": 30, "percent_of_heat": 3.8}, {"branch": 3, "at": "q = (1/7, 0, 1/9)", "equivalent_wavevectors": 4, "frequency_cm-1": 73, "speed_km_per_s": 5.8, "lifetime_ps": 25, "percent_of_heat": 3.5}, {"branch": 3, "at": "q = (1/7, 1/5, 1/9)", "equivalent_wavevectors": 8, "frequency_cm-1": 88, "speed_km_per_s": 4.8, "lifetime_ps": 16, "percent_of_heat": 2.8}, {"branch": 1, "at": "q = (1/7, 0, 1/9)", "equivalent_wavevectors": 4, "frequency_cm-1": 35, "speed_km_per_s": 3.0, "lifetime_ps": 71, "percent_of_heat": 2.7}], "heat_capacity_weighted_anharmonic_linewidth_percent_of_frequency": 1.4, "cubic_forces_at_classical_thermal_displacements_percent_of_harmonic": 14, "four_phonon_percent_of_heat_carrying_phonons_scattering": 8, "tunnelling_percent_of_conductivity": 4}, "ground_state": {"method": "r²SCAN+U", "program": "our DFT code", "energy_above_hull_meV_per_atom": 0, "magnetic_order_without_4f_moments": "antiferromagnetic"}, "notes_on_the_results": {"notes": ["The conductivity would be 9% higher without four-phonon scattering, and unchanged in the relaxation-time approximation.", "Our own correction for the longest sound waves, which phono3py's mesh samples poorly, gives 19% of the conductivity.", "The grains' walls are taken to scatter every phonon. The conductivity in grains includes 0.34 W/(m K) of tunnelling, which was calculated again with the walls' scattering added to the modes' widths. The values by axis within one grain include tunnelling.", "Tunnelling isn't calculated again for the mean values without four-phonon scattering and with one isotope of each element, but is held at 0.34 W/(m K).", "By the fitted force constants, the lowest optical mode at Γ is 90 cm⁻¹, moving the atoms mostly along b, with 87% of its kinetic energy on Dy; and the lowest mode of the waves that double the cell, at q = (0, 1/2, 0), is 72 cm⁻¹, moving the atoms mostly along c, with 73% of its kinetic energy on Dy, 14% on O and 13% on Cr. A mode can be low because its atoms are heavy, so these shares needn't show which atom is held most loosely.", "A separate calculation of its harmonic spectrum, by frozen waves, found no imaginary mode at its own wavevectors.", "The remaining notes are on the crystal's structure and ground state.", "Learned potentials relaxed some other structures of this formula and put them higher, and DFT didn't calculate them, so one may still be lower."]}, "run_times": {"this_property": ["Drawing of randomly displaced supercells: 2 s on 4 vCPUs (AMD EPYC).", "Our DFT code, r²SCAN+U single point, 74 runs (spin-polarised): from 14 s (80 atoms, 4 k-points) to 86 s (100 atoms, 6 k-points) on 16 vCPUs, summing to 36 min.", "Our DFT code, PBEsol+U single point (20 atoms, 54 k-points, spin-polarised): 28 s on 4 vCPUs (AMD EPYC).", "Our DFT code, PBEsol+U single point (20 atoms, 200 k-points, spin-polarised): 17 s on 16 vCPUs (AMD EPYC).", "Our DFT code, PBEsol+U relaxation (20 atoms, 54 k-points, spin-polarised, 6 steps): 45 s on 16 vCPUs (AMD EPYC).", "Our DFT code, PBEsol+U single point with band energies, 2 runs (20 atoms, 200 k-points, spin-polarised): 26 s (bands at 56 k-points) and 29 s (bands at 101 k-points) on 16 vCPUs (AMD EPYC).", "Our DFT code, PBEsol+U DFPT permittivity and Born charges with their ground state (20 atoms, 72 k-points, 288-point k-mesh for the field's response in a reduced basis, spin-polarised): 4.2 min on 16 vCPUs (AMD EPYC).", "phono3py and FourPhonon, phonon Boltzmann transport with three-phonon scattering and randomly sampled four-phonon processes, after a fit of force constants to given forces (20 atoms, 315 three-phonon q-points): 6.0 min on 16 vCPUs (AMD EPYC).", "Together these used 13 vCPU-hours."]}}